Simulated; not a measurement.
{"formula": "Rb2PaU2Se6", "space_group": "C2/m", "property": "band gap", "method": {"name": "HSE06, without phonons or spin–orbit coupling", "program": "dft", "known_error": "We have no test on such magnets, and in our tests on four magnetic dioxides of actinides HSE06 missed the measured gap by 0.3 eV on average."}, "notes": ["HSE06 with spin–orbit coupling isn't set up here for magnets.", "Spin–orbit coupling, which is left out, splits a partly filled f shell, and may change this gap markedly.", "Coordinates of k are in the reciprocal axes of the conventional cell.", "The remaining notes are on the crystal's structure and ground state.", "Few compounds of Pa have been made, so a missing competing phase is likelier than usual.", "A partly filled 5f shell has several states in r²SCAN, and a calculation can end in one that is up to 0.1 eV per atom above the lowest, with another gap and another ranking of the magnetic orders.", "The ground state's moments on protactinium and uranium are the spins alone, without the orbital moments that spin–orbit coupling brings. The real moments on protactinium and uranium, and their order, may be quite different, or they may vanish.", "r²SCAN puts the filled 5f levels of protactinium and uranium too high and the empty ones too low, so the real gap may be much wider than r²SCAN's.", "The ground state's two gaps alone don't show whether spin–orbit coupling has inverted the bands.", "r²SCAN+rVV10 can choose the wrong magnetic order, or give one to a crystal that really has none."], "caution": "The crystal's structure or ground state is in some doubt; see the notes after the results.", "structure": {"cell": {"a": 7.336, "b": 12.661, "c": 8.455, "beta": 106.87}, "sites": [["Rb", "4g", 0, 0.1683, 0], ["Pa", "2c", 0, 0, 0.5], ["U", "4h", 0, 0.334, 0.5], ["Se", "4i", 0.2593, 0, 0.301], ["Se", "8j", 0.2301, 0.1637, 0.6986]], "relaxed_in": "r²SCAN+rVV10", "starting_structure": "a calculated one from the Alexandria database"}, "values": {"band_gap_eV": 0.99, "gap_type": "direct", "valence_top_at": "zone-boundary point k = (0, 1, 0)", "conduction_bottom_at": "zone-boundary point k = (0, 1, 0)", "least_direct_gap_eV": 0.99, "band_gap_with_spin_orbit_eV": null}, "ground_state": {"method": "r²SCAN+rVV10", "program": "dft", "energy_above_hull_meV_per_atom": 17, "band_gap_eV": 0.4, "band_gap_with_spin_orbit_eV": 0.21, "magnetic_order": "ferromagnetic", "kind_of_order_is_decided_in_this_method": false}, "notes_on_the_results": {"notes": ["Both edges belong to the majority spin.", "The remaining notes are on the crystal's structure and ground state.", "The magnetic order is undecided, since the lowest states are too close to rank with confidence.", "The gap depends on the order: in r²SCAN+rVV10 and on the same k-points, another state, with opposed spins and no net moment, has a gap that is 0.07 eV wider."]}, "run_times": {"this_property": ["HSE06 single point with band energies, 2 runs (11 atoms, 3×3×3 k-mesh, bands at 7 k-points, spin-polarised): 13 to 18 min each on 16 vCPUs (Intel Xeon).", "PBEsol+U single point, 2 runs (11 atoms, 8 k-points, spin-polarised): 27 s to 3.2 min each on 4 vCPUs (Intel Xeon).", "PBEsol+U search for the lowest filling of the orbitals (11 atoms, 8 k-points, spin-polarised, light settings): 59 s on 4 vCPUs (Intel Xeon).", "Together these used 8.8 vCPU-hours."]}}